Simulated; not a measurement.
{"compound": "Ru(C5H6ClO2)3", "formula": "C15H18Cl3O6Ru", "g_per_mol": 501.7, "ligands_with_charges_guessed_from_their_bond_lengths": {"C5H6ClO2": "CC(=O)C(Cl)=C(C)[O-], bound by 2 O in the start"}, "crystal": "This packing is hypothetical. The start is the measured structure of Fe(C5H6ClO2)3 (at 293 K, Perdih, 2012, doi:10.1107/S1600536812023215; COD 2235089), with its Fe replaced by Ru. A real crystal of the compound, if there is one, may pack or join in another way, which would probably make it less volatile. As it's used here, it's in C2/c and is made of molecules, with 2 C15H18Cl3O6Ru in a primitive cell.", "method": "Plane-wave PAW DFT in VASP 6.6.1, at 520 eV, without spin–orbit coupling. rev-vdW-DF2 relaxed the crystal, with its cell and in its starting symmetry unless a mode at Γ proved clearly unstable, and the free molecule. r²SCAN-D4, r²SCAN+rVV10 and, in all but the dearest crystals, PBE0-D4 are single points on those structures. The compound is taken to stay this crystal and to evaporate whole: melting, other crystal forms, the loss of a ligand and decomposition weren't calculated, so a value doesn't show that it can be sublimed. Each molecule is in a cube that keeps it over 9 Å from its images, with a dipole correction. The crystal's k-mesh is 2×2×2 for its energies, in a primitive cell of 9.2×9.2×12.6 Å. PBE0's exact exchange is cut off at 7 Å in both phases. No larger or smaller molecule was tried in the vapour. Its vibrations weren't calculated, so it has no vapour pressure, and the crystal's stability is untested.", "known_errors": ["In a check against measurements, rev-vdW-DF2 met our marks for enthalpies and temperatures, but missed our mark for changes between like compounds. They're mostly halides, carbonyls, cyclopentadienyls and β-diketonates, with no amide or alkoxide. Some vibrations, single points and gases' shapes were redone after its first scores.", "On 69 measured crystals the enthalpy's mean error was 13% in rev-vdW-DF2, 13% in r²SCAN-D4, 19% in r²SCAN+rVV10 and 11% in PBE0-D4, with biases of +8%, +3%, +17% and +3%. Part of that is the measurements', as two of one compound differ by 13% on average, in the 39 that have several. In rev-vdW-DF2 the change between 92 like pairs was off by 14 kJ/mol (81% of its mean size), with the right sign in 40 of the 53 changes of 10 kJ/mol or more.", "On 29, the kelvins at which a measured pressure is reached were off by 8%, 12%, 8% and 12%, in that order of methods, and the pressures by a mean 1.0, 1.6, 1.0 and 1.7 powers of ten. For the 16 metal-organics, hypothetical packings included, log10 of the calculated pressure over the measured one averaged +1.2, +1.9, +0.1 and +2.4, and 9 M(acac)3's entropies of sublimation were 12 to 20% too high, which r²SCAN+rVV10's high enthalpies offset.", "Hypothetical packings were off by 24% in 25 enthalpies and 15% in 6 temperatures, in rev-vdW-DF2. The worst temperature, ZrBr4's, was off by -44%.", "A second DFT program, our DFT code, repeated 44 early crystals' static energies on the same structures. It differed by a mean 1.5% in r²SCAN+rVV10, but was always lower in rev-vdW-DF2: by 4 to 7% for compounds with carbon, and by up to 18% for halides.", "In small crystals, 680 eV (six tested) or finer grids (five) moved the static energies by 0.6% at most. Another 3 Å on the least vacuum and the mesh's least repeat (eleven) moved them by up to 0.3%, or 2% in SbI3. A larger cell for the vibrations moved six crystals' entropies by up to 1.6%, and their lowest optical modes by up to 7%, but in 39 whose first cell had forces of over 0.04 eV/Å it moved the entropy by up to 6%, and in 17 of those a low mode by 10 to 58%. ", "For a random 30 early molecules of over 35 atoms, a longer search of the gas's shapes, from another seed, gained at most 0.6 kJ/mol (0.3% of the static energy). "], "spin": {"net_unpaired_electrons": "1", "about": "The lowest that was found in r²SCAN, for the molecule in its starting shape. It's held in both phases, with the crystal's molecules parallel.", "others_in_kJ_per_mol_above_it": {"3": 183}}, "sublimation": [{"change": "Ru(C5H6ClO2)3, crystal → Ru(C5H6ClO2)3, gas", "static_energy_kJ_per_mol": {"rev-vdW-DF2": 150.5, "r²SCAN-D4": 136.7, "r²SCAN+rVV10": 157.8, "PBE0-D4": 134.0, "range": "23.8 kJ/mol, 16% of their mean size"}, "enthalpy_at_298_K_kJ_per_mol_guessed_as_2RT_less": {"rev-vdW-DF2": 145.5, "r²SCAN-D4": 131.7, "r²SCAN+rVV10": 152.9, "PBE0-D4": 129.0, "range": "23.9 kJ/mol, 17% of their mean size"}}], "parts_of_the_first_static_energy_kJ_per_mol": {"parting_the_rigid_molecules_in_rev-vdW-DF2": 157.6, "their_relaxing_in_the_gas_in_rev-vdW-DF2": -7.1, "the_D4_term_of_r²SCAN-D4": 92.7, "the_D4_term_of_PBE0-D4": 159.4}, "in_rev-vdW-DF2": {"mean_bonds_Å": {"relaxed_crystal": {"Ru–O": 2.001}, "gas": {"Ru–O": 1.995}}, "crystal": {"density_g_per_cm3": 1.823, "short_contacts_between_molecules_Å": {"Cl···H": 2.68, "H···H": 2.24, "C···H": 2.84, "Ru···C": 4.13}, "space_group": "C2/c", "hall_symbol": "-C 2yc", "cell_Å_and_degrees": [15.829, 9.293, 12.589, 90.0, 99.265, 90.0], "fractional_sites": "Ru 0.5000 0.2208 0.7500; Cl 0.7087 0.8946 0.5811; Cl 0.5000 0.6802 0.7500; O 0.3863 0.2230 0.7989; O 0.4597 0.3685 0.6351; O 0.4596 0.0741 0.6385; C 0.8115 0.8475 0.6460; C 0.5000 0.8691 0.7500; C 0.3163 0.2751 0.7448; C 0.8811 0.8934 0.5955; C 0.4673 0.9360 0.6511; C 0.7382 0.7553 0.7971; C 0.8656 0.9774 0.4924; C 0.4387 0.8478 0.5524; H 0.7048 0.8586 0.8027; H 0.2579 0.2086 0.8773; H 0.1914 0.1825 0.7498; H 0.9264 0.0134 0.4702; H 0.8237 0.0707 0.4982; H 0.8319 0.9084 0.4278; H 0.4173 0.9177 0.4835; H 0.3863 0.7749 0.5647; H 0.4911 0.7793 0.5332"}, "gas": {"Ru(C5H6ClO2)3": {"search": "The learned potential OrbMol-v2 relaxed 16 shaken starts, with any groups turned, and no other isomer tried. DFT relaxed the shape that it has in the crystal's start, and the potential's lowest. They ended within 0.3 kJ/mol.", "ligand_atoms_at_bonding_distance": "Ru has 6 O", "dipole_D_in_r²SCAN": 0.17, "structure_Å": "Ru -0.133 -0.183 0.014; Cl 2.802 3.870 -0.298; Cl -2.716 0.023 4.315; Cl 0.562 -2.997 -4.086; O 0.222 1.126 -1.435; O 1.100 0.700 1.294; O -0.539 -1.537 1.441; O -1.596 0.996 0.668; O 1.396 -1.272 -0.647; O -1.390 -1.127 -1.236; C 1.774 2.450 -0.189; C -1.910 -0.105 2.762; C 0.300 -2.118 -2.591; C 1.023 2.137 -1.345; C 1.798 1.759 1.045; C -1.191 -1.309 2.521; C -2.124 0.945 1.852; C 1.428 -1.906 -1.778; C -1.047 -1.783 -2.283; C 1.109 2.985 -2.582; C 2.664 2.225 2.181; C -1.187 -2.422 3.529; C -3.024 2.099 2.190; C 2.779 -2.438 -2.164; C -2.176 -2.222 -3.171; H 0.445 2.562 -3.345; H 2.140 3.020 -2.965; H 0.815 4.024 -2.369; H 2.528 1.544 3.029; H 2.401 3.251 2.483; H 3.725 2.245 1.887; H -2.212 -2.738 3.778; H -0.722 -2.087 4.469; H -0.622 -3.267 3.119; H -3.067 2.777 1.330; H -4.037 1.753 2.445; H -2.644 2.640 3.071; H 3.107 -2.001 -3.120; H 2.751 -3.529 -2.308; H 3.497 -2.184 -1.375; H -3.124 -1.905 -2.721; H -2.171 -3.313 -3.313; H -2.073 -1.773 -4.172"}}}, "run_times": ["r²SCAN single point on a molecule, to choose its spin, in VASP, 2 runs (43 atoms): 118 to 262 s each on 16 vCPUs (AMD EPYC, Intel Xeon).", "rev-vdW-DF2 relaxation of a crystal and its cell in VASP (86 atoms): 2,940 s on 16 vCPUs (AMD EPYC).", "single points on a crystal, up to r²SCAN+rVV10, in VASP (86 atoms): 1,868 s on 16 vCPUs (AMD EPYC).", "single points on a crystal, up to PBE0, in VASP (86 atoms): 7,162 s on 32 vCPUs (AMD EPYC).", "rev-vdW-DF2 single point on a molecule in its crystal's shape, in VASP (43 atoms): 480 s on 16 vCPUs (AMD EPYC).", "a search of a molecule's shapes, with the learned potential OrbMol-v2 (43 atoms): 79 s on 8 vCPUs (AMD EPYC).", "rev-vdW-DF2 relaxation of a molecule in VASP, 2 runs (43 atoms): 2,196 to 3,113 s each on 16 vCPUs (AMD EPYC).", "single points on a molecule, up to r²SCAN+rVV10, in VASP (43 atoms): 1,455 s on 16 vCPUs (AMD EPYC).", "single points on a molecule, up to PBE0, in VASP (43 atoms): 986 s on 16 vCPUs (AMD EPYC)."]}